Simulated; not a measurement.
{"material": "amorphous Si₀.₈Sc₀.₂O₁.₆₃N₀.₁₈ on monolayer WS₂", "family": "amorphous insulators on monolayer channels", "design": {"channel": "WS2", "host": "Si", "guest": "Sc", "share": 0.2, "nitrogen": 0.1}, "what": "one cell of amorphous Si₀.₈Sc₀.₂O₁.₆₃N₀.₁₈", "formula": "Sc8N8O66Si33", "method": "Quenched from the melt with the learned potential PET-MAD, which also gave the vibrations, and relaxed with its cell in r²SCAN (our DFT code). The gap with vibrations is from one snapshot, so its difference from the gap at rest is noisy. A gap is at Γ. It passes over one filled level for every 20 anions, and up to as many empty ones that are spread over fewer than ten atoms. The optical permittivity is from r²SCAN in VASP.", "check_against_measurements": {"summary": "This method failed its check, against 20 barriers for holes by photoemission on MoS₂ and WS₂ of one or more layers. A change of insulator was 1.31 eV off (root mean square), where 0.5 was allowed and predicting no change gives 1.28. The values were 1.0 eV off, and the worst, one each of TiO₂ and ZnO, 2.5 eV. Three changes of channel on silica were 0.95 eV off, against 0.57. Six conduction edges by internal photoemission were from 0.4 eV too low to 1.4 eV too high. These figures are from before hydrogen was tethered to the anions in the melt. The channel's gap, which the barrier for electrons subtracts, is unchecked, as are the density, the permittivity and the bonds.", "properties": {}}, "caveats": ["By our own rule, a cell is partly crystallised if its cations' strongest Bragg peak is over half a perfect crystal's. Glassy ones have 0.15 to 0.4 of it, and some lie between.", "The hybrid's gaps of these glasses can miss those of real films by about 2 eV either way. Silica's is 9.9 eV against a measured 8.9 (Afanas'ev and Stesmans, 2000)."], "quench_ps": 13.8, "partly_crystallised": false, "density_g_cm3": 2.458, "optical_permittivity_zz": 2.573, "gap_ev": {"r2scan": 4.867, "hse06": 6.164, "dielectric_dependent_pbe0": 8.383, "dielectric_dependent_pbe0_with_vibrations": 7.415}, "cations": {"Sc": {"anions_around": 5.625, "median_bond_angstrom": 2.14}, "Si": {"anions_around": 4.0, "median_bond_angstrom": 1.635}}, "largest_force_left_ev_angstrom": 0.058, "structure_from_learned_potential": {"lattice_angstrom": [[11.865, 0.0, 0.0], [0.0, 11.865, 0.0], [0.0, 0.0, 11.865]], "sites_fractional": [["N", 0.961, 0.5265, 0.1569], ["O", 0.8531, 0.57, 0.5916], ["O", 0.5328, 0.6791, 0.6981], ["O", 0.5515, 0.3793, 0.7617], ["Si", 0.3588, 0.3299, 0.0777], ["Si", 0.4565, 0.6899, 0.587], ["Sc", 0.6029, 0.6519, 0.8407], ["Si", 0.8325, 0.903, 0.0639], ["O", 0.1524, 0.1193, 0.2161], ["O", 0.0266, 0.958, 0.783], ["O", 0.2663, 0.9159, 0.219], ["Si", 0.4484, 0.1197, 0.1631], ["O", 0.4054, 0.9538, 0.6869], ["O", 0.9635, 0.4907, 0.7643], ["Sc", 0.8324, 0.6964, 0.4985], ["Si", 0.5062, 0.9362, 0.5943], ["Sc", 0.6361, 0.7068, 0.1235], ["O", 0.6837, 0.5877, 0.0133], ["O", 0.7464, 0.5973, 0.2261], ["Si", 0.5116, 0.3983, 0.8911], ["O", 0.4835, 0.8167, 0.5354], ["Si", 0.7141, 0.4537, 0.0275], ["O", 0.3365, 0.0766, 0.0962], ["Si", 0.2723, 0.256, 0.4437], ["O", 0.8496, 0.9945, 0.1664], ["O", 0.4743, 0.5342, 0.9246], ["Si", 0.8938, 0.4566, 0.6523], ["O", 0.9062, 0.9272, 0.9563], ["O", 0.0332, 0.3159, 0.2194], ["O", 0.4918, 0.0438, 0.5128], ["O", 0.6296, 0.9514, 0.6485], ["O", 0.5215, 0.9648, 0.8817], ["O", 0.6866, 0.8267, 0.8194], ["Si", 0.7291, 0.4643, 0.2719], ["O", 0.0764, 0.295, 0.7524], ["O", 0.5111, 0.8397, 0.2051], ["N", 0.3964, 0.3223, 0.9375], ["O", 0.4001, 0.1308, 0.8235], ["O", 0.2943, 0.304, 0.7335], ["Si", 0.2214, 0.8552, 0.3354], ["Si", 0.9995, 0.8908, 0.4377], ["Si", 0.666, 0.4377, 0.7008], ["O", 0.0467, 0.9803, 0.5257], ["Si", 0.413, 0.5725, 0.0471], ["N", 0.928, 0.66, 0.3445], ["O", 0.1613, 0.7971, 0.6468], ["O", 0.2767, 0.1133, 0.4547], ["N", 0.1867, 0.3234, 0.5378], ["Si", 0.6046, 0.5498, 0.4685], ["O", 0.0837, 0.8628, 0.3322], ["Si", 0.7391, 0.9042, 0.7132], ["Si", 0.6112, 0.8758, 0.9265], ["Si", 0.3227, 0.2385, 0.8484], ["O", 0.413, 0.252, 0.4379], ["O", 0.0273, 0.5748, 0.9512], ["O", 0.787, 0.3727, 0.6822], ["O", 0.3704, 0.4599, 0.1096], ["O", 0.6816, 0.6592, 0.4508], ["Si", 0.2177, 0.0234, 0.1417], ["Sc", 0.2065, 0.9744, 0.584], ["O", 0.2895, 0.9447, 0.8672], ["Si", 0.8091, 0.9072, 0.2645], ["O", 0.6267, 0.4662, 0.3597], ["Si", 0.9226, 0.0207, 0.8517], ["O", 0.8201, 0.8332, 0.6325], ["O", 0.198, 0.1995, 0.9037], ["O", 0.23, 0.2954, 0.1058], ["O", 0.2295, 0.2966, 0.3217], ["Si", 0.9697, 0.4698, 0.0162], ["O", 0.0677, 0.4673, 0.3717], ["N", 0.139, 0.5756, 0.5423], ["O", 0.492, 0.6264, 0.149], ["Si", 0.0309, 0.5975, 0.816], ["Si", 0.0597, 0.253, 0.8835], ["O", 0.9811, 0.3952, 0.5652], ["O", 0.6787, 0.9385, 0.2953], ["Sc", 0.0876, 0.6549, 0.3941], ["O", 0.875, 0.9117, 0.3826], ["N", 0.8277, 0.7879, 0.165], ["O", 0.0399, 0.3562, 0.9732], ["O", 0.2723, 0.8976, 0.45], ["Si", 0.1967, 0.6606, 0.6457], ["Sc", 0.3643, 0.7506, 0.1768], ["Si", 0.5569, 0.9644, 0.2372], ["Sc", 0.9947, 0.827, 0.6803], ["Si", 0.8788, 0.648, 0.2166], ["Si", 0.1566, 0.2566, 0.2142], ["O", 0.3198, 0.6698, 0.041], ["O", 0.1387, 0.9766, 0.0466], ["O", 0.8071, 0.0073, 0.7762], ["Si", 0.0977, 0.442, 0.5115], ["Si", 0.1803, 0.257, 0.6699], ["O", 0.6224, 0.3743, 0.9651], ["N", 0.9838, 0.1368, 0.8982], ["Si", 0.9761, 0.4323, 0.2697], ["O", 0.6999, 0.9083, 0.0251], ["N", 0.461, 0.062, 0.2974], ["O", 0.554, 0.7629, 0.9745], ["O", 0.624, 0.4702, 0.5768], ["O", 0.1902, 0.1204, 0.6688], ["Sc", 0.1469, 0.024, 0.8908], ["O", 0.9692, 0.7139, 0.7891], ["O", 0.6995, 0.4032, 0.1552], ["O", 0.5584, 0.0463, 0.1227], ["O", 0.4472, 0.2545, 0.152], ["Si", 0.4175, 0.1124, 0.4241], ["O", 0.9959, 0.7735, 0.5084], ["O", 0.4776, 0.6001, 0.4845], ["Si", 0.4027, 0.9952, 0.8192], ["O", 0.698, 0.5365, 0.7872], ["O", 0.2472, 0.723, 0.3058], ["O", 0.1603, 0.6056, 0.7676], ["O", 0.8486, 0.4141, 0.3204], ["O", 0.3303, 0.6686, 0.6287], ["O", 0.841, 0.4353, 0.984]]}, "structure_after_r2scan": {"lattice_angstrom": [[11.904, 0.094, 0.265], [0.094, 11.57, 0.071], [0.265, 0.071, 12.047]], "sites_fractional": [["N", 0.9614, 0.5263, 0.1558], ["O", 0.8514, 0.5651, 0.588], ["O", 0.5234, 0.6736, 0.7052], ["O", 0.556, 0.3689, 0.7689], ["Si", 0.3545, 0.3298, 0.0776], ["Si", 0.4522, 0.6875, 0.5956], ["Sc", 0.6024, 0.6518, 0.8387], ["Si", 0.8354, 0.9038, 0.0592], ["O", 0.1574, 0.1153, 0.227], ["O", 0.0357, 0.9563, 0.778], ["O", 0.2735, 0.913, 0.221], ["Si", 0.451, 0.1195, 0.1642], ["O", 0.4163, 0.9475, 0.6996], ["O", 0.9504, 0.4872, 0.7638], ["Sc", 0.8286, 0.6956, 0.4965], ["Si", 0.5101, 0.9377, 0.5989], ["Sc", 0.6389, 0.7061, 0.1191], ["O", 0.6871, 0.584, 0.0116], ["O", 0.7458, 0.5997, 0.2261], ["Si", 0.5153, 0.393, 0.8964], ["O", 0.4879, 0.8154, 0.5427], ["Si", 0.7122, 0.4464, 0.0322], ["O", 0.3427, 0.0755, 0.0984], ["Si", 0.2741, 0.2598, 0.4404], ["O", 0.8449, 0.0023, 0.1552], ["O", 0.4791, 0.5336, 0.9274], ["Si", 0.8909, 0.4505, 0.6517], ["O", 0.9116, 0.9253, 0.9506], ["O", 0.0324, 0.3131, 0.2275], ["O", 0.4877, 0.0433, 0.5138], ["O", 0.6327, 0.9623, 0.6464], ["O", 0.5261, 0.974, 0.8897], ["O", 0.6845, 0.8297, 0.8148], ["Si", 0.7256, 0.4641, 0.2732], ["O", 0.082, 0.3014, 0.7542], ["O", 0.5204, 0.8355, 0.2062], ["N", 0.3947, 0.3213, 0.939], ["O", 0.4051, 0.1361, 0.8157], ["O", 0.2965, 0.3118, 0.734], ["Si", 0.2249, 0.8536, 0.338], ["Si", 0.9963, 0.8984, 0.4322], ["Si", 0.6661, 0.4297, 0.7013], ["O", 0.0393, 0.9874, 0.5207], ["Si", 0.4158, 0.5749, 0.0479], ["N", 0.9251, 0.6597, 0.3405], ["O", 0.1518, 0.8005, 0.6375], ["O", 0.2762, 0.1137, 0.4523], ["N", 0.1916, 0.3279, 0.5381], ["Si", 0.6036, 0.5451, 0.4746], ["O", 0.0884, 0.8663, 0.3322], ["Si", 0.7388, 0.9092, 0.7093], ["Si", 0.6134, 0.8776, 0.9273], ["Si", 0.3237, 0.2429, 0.847], ["O", 0.4135, 0.2539, 0.4326], ["O", 0.0073, 0.5796, 0.9447], ["O", 0.7869, 0.3616, 0.6809], ["O", 0.3609, 0.4633, 0.1078], ["O", 0.6797, 0.6567, 0.4555], ["Si", 0.2232, 0.0224, 0.1454], ["Sc", 0.1963, 0.9786, 0.5777], ["O", 0.2971, 0.9485, 0.88], ["Si", 0.8133, 0.9131, 0.2576], ["O", 0.6238, 0.4637, 0.3644], ["Si", 0.9285, 0.0208, 0.8455], ["O", 0.8153, 0.8347, 0.6242], ["O", 0.1993, 0.1982, 0.9021], ["O", 0.2268, 0.2924, 0.1078], ["O", 0.2295, 0.3003, 0.3217], ["Si", 0.966, 0.4689, 0.0177], ["O", 0.0619, 0.468, 0.3732], ["N", 0.1351, 0.5789, 0.5374], ["O", 0.4961, 0.6204, 0.1465], ["Si", 0.0133, 0.5986, 0.8102], ["Si", 0.0633, 0.255, 0.8827], ["O", 0.9834, 0.3883, 0.5674], ["O", 0.6819, 0.9393, 0.2943], ["Sc", 0.0834, 0.6581, 0.39], ["O", 0.8795, 0.9247, 0.3703], ["N", 0.837, 0.7911, 0.1618], ["O", 0.0449, 0.3581, 0.9739], ["O", 0.2723, 0.8951, 0.4495], ["Si", 0.1888, 0.6611, 0.6405], ["Sc", 0.3717, 0.7499, 0.1827], ["Si", 0.5622, 0.9634, 0.2375], ["Sc", 0.9855, 0.8333, 0.6722], ["Si", 0.8793, 0.6494, 0.2152], ["Si", 0.1571, 0.2557, 0.2207], ["O", 0.3273, 0.6806, 0.0461], ["O", 0.1421, 0.9792, 0.0558], ["O", 0.8168, 0.0049, 0.7698], ["Si", 0.0963, 0.4427, 0.51], ["Si", 0.1872, 0.263, 0.6704], ["O", 0.6218, 0.3676, 0.9715], ["N", 0.9868, 0.137, 0.8947], ["Si", 0.9737, 0.4345, 0.2727], ["O", 0.7047, 0.8997, 0.0207], ["N", 0.4626, 0.0603, 0.2973], ["O", 0.5546, 0.7626, 0.9744], ["O", 0.6248, 0.4612, 0.5798], ["O", 0.1971, 0.1232, 0.6664], ["Sc", 0.1475, 0.0168, 0.8978], ["O", 0.9502, 0.7167, 0.7798], ["O", 0.6931, 0.4017, 0.161], ["O", 0.5642, 0.0467, 0.1232], ["O", 0.4446, 0.2576, 0.1518], ["Si", 0.4177, 0.1108, 0.4232], ["O", 0.9893, 0.7773, 0.5017], ["O", 0.4761, 0.5948, 0.4958], ["Si", 0.4094, 0.9978, 0.8251], ["O", 0.6966, 0.5315, 0.7834], ["O", 0.2493, 0.7177, 0.3094], ["O", 0.1434, 0.6057, 0.7602], ["O", 0.8441, 0.4129, 0.3195], ["O", 0.3232, 0.6689, 0.6333], ["O", 0.8413, 0.4219, 0.9937]]}, "run_times": ["r²SCAN and HSE06 on the channel in our DFT code, 2 runs (3 to 12 atoms): 22 to 28 s each on 16 vCPUs (AMD EPYC, Intel Xeon).", "melt, quench and vibrations of the glass with PET-MAD, 6 runs (115 atoms): 2,435 to 3,350 s each on 4 vCPUs (AMD EPYC).", "r²SCAN relaxation of the glass in our DFT code, 6 runs (115 atoms): 192 to 335 s each on 16 vCPUs (AMD EPYC, Intel Xeon).", "levels of the glass in our DFT code, once with HSE06 and twice with dielectric-dependent PBE0, 6 runs (115 atoms): 290 to 438 s each on 16 vCPUs (AMD EPYC, Intel Xeon).", "melt and quench of the film with PET-MAD, 16 runs (138 atoms): 1,640 to 3,839 s each on 4 vCPUs (AMD EPYC).", "relaxation of the sheet on the film with PET-MAD and D3, 16 runs (174 atoms): 450 to 1,031 s each on 4 vCPUs (AMD EPYC).", "r²SCAN+rVV10 relaxation of the stack in our DFT code, 16 runs (174 atoms): 57 to 226 s each on 16 vCPUs (AMD EPYC, Intel Xeon)."]}